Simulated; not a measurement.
{"formula": "Eu2RhTiO6", "space_group": "C2/m", "property": "relaxed structure and formation energy", "method": {"name": "r²SCAN", "program": "dft", "known_error": "On oxides and halides in our tests, it missed measured formation enthalpies by 0.07 eV per atom and volumes by 1% on average. Its competing phases and elements may have used any of our builds. Put on one zero, their energies agreed within 0.13 meV per atom in nine of ten, but about one magnetic run in fifty ended in another state."}, "notes": ["A learned potential took the relaxation's first steps, and DFT finished it. No distortion of lower symmetry was looked for, except any that an order of spins or orbitals brings, so the crystal may be unstable against one.", "The hull is built from a list of measured and predicted phases of these elements, in the same method. Most of those were relaxed by a learned potential and then loosely by DFT, which in a few left the potential's cell as it was.", "In our tests the cohesive energies of 22 transition metals missed by 0.4 eV per atom on average, and a compound carries its elements' errors in proportion.", "A label such as O1 counts that element's sites, in the structure's order.", "r²SCAN can make the volume of a compound of divalent Eu 5% too small. It also binds trivalent Eu too weakly, by about 0.6 eV for each Eu atom beyond its usual error, in our test against measurement.", "r²SCAN can choose the wrong magnetic order in a metal."], "caution": "Some of these results are doubtful; see the notes after them.", "structure": {"cell": {"a": 9.556, "b": 5.465, "c": 5.58, "beta": 125.92}, "sites": [["Eu", "4i", 0.2518, 0, 0.7629], ["Rh", "2a", 0, 0, 0], ["Ti", "2d", 0, 0.5, 0.5], ["O", "4i", 0.256, 0, 0.3393], ["O", "8j", 0.0471, 0.2529, 0.7908]], "relaxed_in": "r²SCAN", "before_relaxation": {"source": "a calculated one, made by putting other elements into a structure from the Materials Project or the Crystallography Open Database and relaxing it with the learned potential PET-OMat", "space_group": "C2/m", "cell": {"a": 9.622, "b": 5.542, "c": 5.602, "beta": 125.48}, "sites": [["Eu", "4i", 0.2511, 0, 0.7637], ["Rh", "2a", 0, 0, 0], ["Ti", "2d", 0, 0.5, 0.5], ["O", "4i", 0.2551, 0, 0.3406], ["O", "8j", 0.0479, 0.2534, 0.7924]]}}, "values": {"formation_energy_eV_per_atom": -2.814, "energy_above_hull_meV_per_atom": 11, "cohesive_energy_eV_per_atom": 5.97, "band_gap_eV": 0.0, "states_at_fermi_level_per_eV_per_atom": 0.98, "unenhanced_sommerfeld_coefficient_mJ_per_K2_per_mol_of_atoms": 2.3, "density_g_per_cm3": 7.75, "volume_Å3_per_atom": 11.8, "magnetic_order": "ferromagnetic", "kind_of_order_is_decided_in_this_method": true, "net_moment_μB_per_formula_unit": 13.0, "dimensions_of_bonding": 3, "is_polar": false, "nearest_neighbours_Å": {"Ti–O": 1.95, "Rh–O": 2.02, "Eu–O": 2.39}, "neighbours": {"Eu": "11 O (5 at 2.39 to 2.47 and 6 at 2.78 to 3.05 Å) [1 more O at 3.19 Å]", "Rh": "6 O (4 at 2.02 and 2 at 2.03 Å) [RhO₆ octahedron, angles 86 to 94°]", "Ti": "6 O at 1.95 Å [TiO₆ octahedron]", "O1": "1 Ti at 1.95 Å, 1 Rh at 2.03 Å (Ti–O–Rh 153°) and 3 Eu (1 at 2.39 and 2 at 2.78 Å)", "O2": "1 Ti at 1.95 Å, 1 Rh at 2.02 Å (Ti–O–Rh 159°) and 4 Eu (2 at 2.47, 1 at 3.04 and 1 at 3.05 Å)"}, "shortest_distances_of_other_pairs_Å": {"Eu–Ti": 3.33, "Eu–Rh": 3.34, "Eu–Eu": 3.82, "Rh–Ti": 3.87}, "lowest_mixture_of_other_formulas": [{"formula": "Eu5Ti5O17", "space_group": "Pmn2_1", "share_of_atoms": 0.386, "formation_energy_eV_per_atom": -3.38, "structure_is_by_analogy": true}, {"formula": "EuRhO3", "space_group": "Pnma", "share_of_atoms": 0.357, "formation_energy_eV_per_atom": -2.094, "structure_is_from": "the Materials Project"}, {"formula": "Eu2TiO5", "space_group": "Pnma", "share_of_atoms": 0.229, "formation_energy_eV_per_atom": -3.311, "structure_is_from": "the Materials Project"}, {"formula": "Rh", "share_of_atoms": 0.029}], "energy_above_that_mixture_meV_per_atom": -6}, "notes_on_the_results": {"notes": ["The states at the Fermi level are averaged over about 0.1 eV. Its bands overlap so little that this average may be what gives it most of them, so they and the Sommerfeld coefficient are only rough.", "Through its 11 O, Eu shares faces with 4 Eu, 3 Rh and 3 Ti, edges with 2 Eu, 1 Rh and 1 Ti, and corners with 10 Eu. Through its 6 O, Rh shares faces with 6 Eu, edges with 2 Eu, and corners with 6 Ti. Through its 6 O, Ti shares faces with 6 Eu, edges with 2 Eu, and corners with 6 Rh.", "The formation energy is relative to distorted bcc Eu (antiferromagnetic in r²SCAN), fcc Rh, ω-Ti (lower in r²SCAN than its usual form) and O₂ molecules.", "The crystal lies 11 meV per atom above another structure of this formula, one built by analogy with a form of Ca₂TiRuO₆, in space group P2_1/c. That structure has a formation energy of −2.825 eV per atom and 11.8 Å³ per atom, and is listed with 20 atoms in its primitive cell. On its own mesh of k-points, that structure's gap is zero in r²SCAN (a full calculation may find another magnetic order, and a gap that differs by about 1 eV).", "Its Eu has a moment of about 6 μB, which marks it as trivalent, or nearly so. The real trivalent ion has no moment in its ground state, since its orbital moment, which is left out here, cancels its spin. r²SCAN also puts its one empty majority-spin 4f level at or just above the Fermi level, which closes any real gap or makes it far too narrow.", "It has no gap, as the valence and conduction bands overlap, by at least 0.14 eV. r²SCAN puts europium's filled 4f states too high, which often closes a gap, and then makes its magnetic order unreliable. In that functional the crystal's electrons nearly fill whole bands, so the real one may well be a semiconductor."]}, "run_times": {"relaxation_and_ground_state": ["r²SCAN single point, 6 runs (10 atoms, spin-polarised): from 15 s to 32 s (both of those: 6×6×6 k-mesh, light settings) on 4 vCPUs (Intel Xeon), summing to 2.4 min.", "r²SCAN single point, 11 runs (spin-polarised): from 6 s (20 atoms, 108 k-points, light settings) to 59 s (10 atoms, 810 k-points) on 16 vCPUs, summing to 4.3 min.", "r²SCAN relaxation (10 atoms, 7×7×7 k-mesh, spin-polarised, 5 steps): 29 s on 16 vCPUs (Intel Xeon).", "r²SCAN single point with band energies, 2 runs (10 atoms, 810 k-points, spin-polarised): 33 s (bands at 23 k-points) and 51 s (bands at 476 k-points) on 16 vCPUs (Intel Xeon).", "Together these used 1.8 vCPU-hours."]}}